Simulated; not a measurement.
{"formula": "CuTa2O6", "space_group": "Pmmm", "property": "magnetic ground state among collinear orders", "method": {"name": "r²SCAN", "program": "dft", "known_error": "On insulators without a U in our tests, it told rightly whether a magnet has a net moment or is an antiferromagnet in 124 of 135, missed measured ordered moments by 0.4 μB on average, and gave an order to 9 of 22 that really have none. Its competing phases and elements may have used any of our builds. Put on one zero, their energies agreed within 0.13 meV per atom in nine of ten, but about one magnetic run in fifty ended in another state."}, "notes": ["The moments are spins alone, and a site's is that within a sphere whose radius is about 0.4 of its atom's shortest bond.", "A label such as Cu1 counts that element's sites, in the structure's order.", "The values with spin–orbit coupling rest on a further run, with no atom moved and the spins started along c. All the others leave it out."], "caution": "Some of these results are doubtful; see the notes after them.", "structure": {"cell": {"a": 7.494, "b": 7.509, "c": 7.553}, "sites": [["Cu", "1a", 0, 0, 0], ["Cu", "1b", 0.5, 0, 0], ["Cu", "1c", 0, 0, 0.5], ["Cu", "1h", 0.5, 0.5, 0.5], ["Ta", "8A", 0.2487, 0.255, 0.2501], ["O", "4u", 0, 0.2989, 0.2952], ["O", "4v", 0.5, 0.1811, 0.1875], ["O", "4w", 0.1929, 0, 0.322], ["O", "4x", 0.2966, 0.5, 0.1942], ["O", "4y", 0.186, 0.1843, 0], ["O", "4z", 0.321, 0.3091, 0.5]], "relaxed_in": "r²SCAN", "starting_structure": "a calculated one from the Materials Project"}, "values": {"magnetic_order": "ferrimagnetic", "kind_of_order_is_decided_in_this_method": true, "net_moment_μB_per_formula_unit": 0.5, "magnetisation_T": 0.055, "site_moments_μB": {"Cu1": -0.67, "Cu2": 0.67, "Cu3": 0.67, "Cu4": 0.66, "O2": 0.06, "O3": 0.07, "O5": -0.06, "O6": 0.06}, "with_spin_orbit": {"sizes_of_spin_moments_μB": {"Cu": 0.66}, "net_spin_moment_μB_per_formula_unit": 0.5}, "without_it_on_the_same_k_points": {"sizes_of_spin_moments_μB": {"Cu": 0.67}, "net_spin_moment_μB_per_formula_unit": 0.5}, "list_of_orders": [{"order": "the ground state's order (spins opposed in all of the Cu1–Cu2 pairs at 3.75 Å, all of the Cu1–Cu3 pairs at 3.78 Å and none of the Cu3–Cu4 pairs at 5.30 Å)", "energy_meV_per_magnetic_atom": -3.8}, {"order": "spins opposed in half of the Cu1–Cu2 pairs at 3.75 Å, none of the Cu1–Cu3 pairs at 3.78 Å and half of the Cu3–Cu4 pairs at 5.30 Å", "energy_meV_per_magnetic_atom": -3.2}, {"order": "spins opposed in none of the Cu1–Cu2 pairs at 3.75 Å, none of the Cu1–Cu3 pairs at 3.78 Å and half of the Cu3–Cu4 pairs at 5.30 Å", "energy_meV_per_magnetic_atom": -3.1}, {"order": "parallel spins", "energy_meV_per_magnetic_atom": 0}]}, "ground_state": {"method": "r²SCAN", "program": "dft", "energy_above_hull_meV_per_atom": 6}, "notes_on_the_results": {"notes": ["By their coarse meshes of k-points, the list's energies can be several meV off.", "Spins are opposed in all of the Cu1–Cu2 pairs at 3.75 Å and in all of the Cu1–Cu3 pairs at 3.78 Å.", "This is the lowest state found from 27 collinear starts. The list's distances and energies, per Cu, are from rougher runs with fewer k-points, on the structure relaxed from parallel spins. With the full k-points, and relaxed only where that promised a gain, this state lies 3.8 meV per Cu below parallel spins. Relaxing this order promised next to no gain, so its structure is the one to which the parallel start relaxed. The list leaves out further states, from −3.0 up.", "Without a U, the gap in r²SCAN of a compound with moments on an open d shell can be several times too narrow."]}}